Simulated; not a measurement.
{"formula": "Sr2VO4Cl", "space_group": "Pbcm", "property": "surface energy and band edges", "of": {"face": "(0 1 0)", "termination": "Sr, with 2 O at 0.30 Å beneath it as cut"}, "method": {"name": "r²SCAN on a slab, with HSE06 for the band edges that are marked so", "program": "dft", "known_error": "In our tests on ten faces, ionisation energies were on average 0.4 eV off in HSE06 and 0.8 in r²SCAN, and up to 1.1 and 1.7 too low (MgO), and seven faces' affinities 0.3 and 0.4 eV off on average, and up to 0.9 and 1.2; the surface energy is untested."}, "notes": ["The band edges are the crystal's own, and leave out the face's states in the gap.", "The cut breaks 10.6 Sr–O (2.53 to 2.56 Å) and 2.7 Sr–Cl (2.97 Å) bonds per nm², for the two new faces together.", "The slab is bare and stoichiometric. A learned potential (PET-OMat) chose its cut and starting positions, from which r²SCAN relaxed it, with its middle held. A reconstruction may have been missed.", "The remaining notes are on the crystal's structure and ground state.", "In our tests on thirteen oxides of pentavalent V, the gap in r²SCAN was from 13% narrower than the measured one to 30% wider, and more often wider."], "structure": {"cell": {"a": 6.554, "b": 7.505, "c": 11.493}, "sites": [["Sr", "4c", 0.1242, 0.25, 0], ["Sr", "4d", 0.364, 0.5335, 0.25], ["V", "4c", 0.6272, 0.25, 0], ["O", "8e", 0.2168, 0.5738, 0.0293], ["O", "8e", 0.4716, 0.2259, 0.619], ["Cl", "4d", 0.0121, 0.8118, 0.25]], "relaxed_in": "r²SCAN", "starting_structure": "a calculated one from the Materials Project", "slab": {"atoms": 96, "thickness_A": 22.5, "surface_cell": {"a": 6.55, "b": 11.49, "gamma": 90.0}}}, "values": {"surface_energy_J_per_m2": 0.62, "ionisation_energy_eV": 6.38, "electron_affinity_eV": 2.2, "ionisation_energy_hse06_eV": 7.02, "electron_affinity_hse06_eV": 1.72, "gap_at_face_eV": 3.97, "filled_surface_states_above_valence_top_eV": 0.2, "tensile_surface_stress_averaged_over_directions_N_per_m": -0.6, "outer_atoms_move_out_from_slab_middle_A": {"Sr": -0.36}}, "ground_state": {"method": "r²SCAN", "program": "dft", "energy_above_hull_meV_per_atom": 0, "magnetic_order": "none"}, "run_times": {"this_property": ["The learned potential PET-OMat, first guess at the structure, which DFT may not use (32 atoms): 13 s on 4 vCPUs (AMD EPYC).", "The learned potential PET-OMat, screening and relaxations of candidate slabs, 3 runs (at most 128 atoms): from 3.9 min (1 face) to 16 min (12 faces) on 16 vCPUs (AMD EPYC), summing to 25 min.", "r²SCAN relaxation in a fixed cell, 6 runs (6 k-points, cell with vacuum): from 17 s (64 atoms, 6 steps) to 49 s (96 atoms, 6 steps) on 16 vCPUs (AMD EPYC), summing to 3.4 min.", "r²SCAN single point, 9 runs (cell with vacuum): from 11 s (64 atoms, 2 k-points) to 63 s (96 atoms, 8 k-points) on 16 vCPUs (AMD EPYC), summing to 4.2 min.", "r²SCAN single point, 3 runs (32 atoms): from 45 s (24 k-points) to 57 s (32 k-points) on 4 vCPUs (Intel Xeon), summing to 2.6 min.", "r²SCAN single point with band energies, 3 runs (96 atoms, cell with vacuum): from 49 s (6 k-points, bands at 14 k-points) to 2.0 min (8 k-points, bands at 17 k-points) on 16 vCPUs (AMD EPYC), summing to 3.9 min.", "r²SCAN single point with band energies, 2 runs (32 atoms, bands at 1 k-point): 11 s (12 k-points) and 35 s (18 k-points) on 4 vCPUs.", "HSE06 single point with band energies (32 atoms, 12 k-points, bands at 2 k-points): 23 s on 16 vCPUs (AMD EPYC).", "HSE06 single point, 3 runs (64 atoms, cell with vacuum): from 52 s (2 k-points) to 1.8 min (4 k-points) on 16 vCPUs (AMD EPYC), summing to 4.2 min.", "Together these used 11 vCPU-hours.", "These runs were for 3 cuts of its faces together."]}}